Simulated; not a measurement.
{"formula": "MgSiP2", "space_group": "I-42d", "property": "phonon-limited carrier mobility", "of": {"carriers": "holes"}, "method": {"name": "Iterated Boltzmann equation with all phonons and electron–phonon matrix elements in PBEsol at the structure given, dipoles and quadrupoles included, on bands that our own script fitted to HSE06's, with spin–orbit coupling in the bands but not in the permittivities", "program": "ABINIT 10.8.3, and our DFT code for HSE06's bands", "known_error": "It leaves out defects, dopants and two-phonon scattering, and in our tests on ten mobilities it gave 0.7 to 3.2 times the measured value, and typically 1.7 times."}, "notes": ["The conductivity mass is the harmonic mean over three axes.", "Values without an axis are means over directions.", "The acoustic phonons' share is that of the resistivity's mean over directions, on the coarser mesh of wavevectors.", "The remaining notes are on the crystal's structure and ground state.", "The gap in r²SCAN is typically 20 to 30% too narrow, by our tests."], "caution": "Some of these results are doubtful; see the notes after them.", "values": {"drift_mobility_300K_cm2_per_V_s": 260, "drift_mobility_by_axis_300K_cm2_per_V_s": {"a": 220, "c": 350}, "weighted_mobility_300K_cm2_per_V_s": 84, "diffusion_coefficient_300K_cm2_per_s": 6.7, "momentum_relaxation_time_300K_fs": 77, "acoustic_branches_share_of_resistance_to_nearest_5_percent": 10, "conductivity_mass_300K_in_electron_masses": 0.52, "conductivity_mass_by_axis_300K_in_electron_masses": {"a": 0.65, "c": 0.37}, "density_of_states_mass_of_all_valleys_300K_in_electron_masses": 0.47, "effective_density_of_states_300K_1e19_per_cm3": 0.81, "modelled_seebeck_coefficient_at_1e18_per_cm3_300K_microvolt_per_K": 350, "modelled_highest_power_factor_300K_microwatt_per_cm_K2": 9.4, "electronic_permittivity": 7.7, "static_permittivity": 10.3, "highest_phonon_energy_meV": 64}, "structure": {"cell": {"a": 5.721, "c": 10.195}, "sites": [["Mg", "4a", 0, 0, 0], ["Si", "4b", 0, 0, 0.5], ["P", "8d", 0.2927, 0.25, 0.125]], "relaxed_in": "r²SCAN", "starting_structure": "a calculated one from the Open Quantum Materials Database"}, "ground_state": {"method": "r²SCAN", "program": "our DFT code", "energy_above_hull_meV_per_atom": 0, "magnetic_order": "none"}, "notes_on_the_results": {"notes": ["The holes lie in one valley at Γ. The band's next maximum is 0.21 eV further from the gap, in four valleys near k = (0.63, 0, 0) in the cell's reciprocal vectors. The valleys' places and number are PBEsol's.", "The permittivities are PBEsol's, with its gap widened by 0.78 eV, as much as HSE06 widens it between PBEsol's edges. 1/ε∞ − 1/ε₀, together with the polar phonons' energy, sets how strongly those of long wavelength scatter. At shorter wavelengths the scattering keeps more of PBEsol's own screening.", "The Seebeck coefficient and the power factor are from a model with these carriers alone, in which the conductivity is a power of the energy, fitted to the Boltzmann equation's solution. The power factor is the highest within the doping that the model covers, at about 9 × 10¹⁸ per cm³. The model leaves out scattering by dopants, screening by their carriers, and phonon drag. In our tests on 19 samples of seven crystals, within the doping that it covers, it gave 0.3 to 1.4 times the measured Seebeck coefficients, and typically 0.8 times. It gave 1.2 to 6 times four measured power factors. With a third as many wavevectors the power factor is 17% higher.", "With PBEsol's own bands (conductivity mass 0.53 mₑ) and electronic permittivity (8.9), the mobility would be about the same. With a third as many wavevectors for the carriers, the mobility is 7% higher. That is for the mean. The coarser mesh gives 230 in the basal plane and 380 along c."]}, "run_times": {"this_property": ["ABINIT, PBEsol search for band valleys with its ground state (8 atoms, bands with spin–orbit coupling): 15 min on 32 vCPUs (Intel Xeon).", "ABINIT, PBEsol DFPT electron–phonon coupling with its ground state and iterative Boltzmann mobilities (8 atoms, 3×3×3 q-mesh, k-meshes up to 34×34×34 near the band edge, bands with spin–orbit coupling): 1.7 h on 60 vCPUs (AMD EPYC)."]}}